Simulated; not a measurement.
{"formula": "Tl2FeCl3F", "space_group": "Immm", "property": "refractive index and optical absorption", "method": {"name": "r²SCAN+U+rVV10 by independent particles, moved to HSE06's gap, without excitons, local fields, phonons or spin–orbit coupling", "program": "dft", "known_error": "We have no test on magnets, and in our tests on 54 other crystals with direct gaps over 1.2 eV, it missed the refractive index measured below the gap by 3% on average."}, "notes": ["In a magnet one shift for all transitions is crude, and those within an ion's own shell, which colour many such crystals, are missing. If p, d or f levels of Tl form a band edge, spin–orbit coupling mixes them, which can brighten a weak or forbidden transition, though not one that parity forbids, and can shrink the spread between polarisations.", "Spin–orbit coupling, which is left out, narrows the band gap by an estimated 0.26 eV, and may move the onsets by as much.", "The onsets share the error of HSE06's gap. In our tests on 44 magnetic insulators of 3d metals, HSE06 missed the measured gap, mostly an edge of absorption, by 0.7 eV on average, and was usually too wide.", "The remaining notes are on the crystal's structure and ground state.", "In our tests on five chlorides and bromides, the gap in r²SCAN with a U was up to 1.5 eV too narrow. We have tested no fluoride, whose gap may be several eV too narrow.", "With spin–orbit coupling a gap in r²SCAN+U+rVV10 is usually too narrow, so it needn't be nearer the real one than the gap without.", "r²SCAN+U+rVV10 can choose the wrong magnetic order, or give one to a crystal that really has none."], "caution": "Some of these results are doubtful; see the notes after them.", "values": {"refractive_index_at_long_wavelengths": 2.06, "electronic_permittivity": 4.26, "refractive_index_at_589_nm": 2.14, "refractive_index_at_589_nm_by_polarisation": {"along a": 2.13, "along b": 2.16, "along c": 2.13}, "birefringence_at_long_wavelengths": 0.041, "birefringence_at_589_nm": 0.037, "abbe_number": null, "onset_of_direct_absorption_at_1_per_μm_eV": 3.47, "onset_above_band_gap_eV": 0.72, "onset_of_direct_absorption_at_10_per_μm_eV": 4.46, "direct_absorption_at_589_nm_per_μm": 0, "efficiency_of_an_ideal_solar_cell_0.5_μm_thick_by_direct_absorption_percent": 1.1}, "structure": {"cell": {"a": 3.974, "b": 5.081, "c": 16.435}, "sites": [["Tl", "4i", 0, 0, 0.3496], ["Fe", "2a", 0, 0, 0], ["Cl", "2d", 0.5, 0, 0.5], ["Cl", "4i", 0, 0, 0.1535], ["F", "2b", 0, 0.5, 0.5]], "relaxed_in": "r²SCAN+U+rVV10 (U = 2.5 eV on Fe)", "starting_structure": "a calculated one from the Alexandria database"}, "ground_state": {"method": "r²SCAN+U+rVV10", "program": "dft", "energy_above_hull_meV_per_atom": 0, "magnetic_order": "antiferromagnetic"}, "notes_on_the_results": {"notes": ["Every transition is moved up by 0.39 eV, which makes the least direct gap 2.75 eV, as in HSE06. That is also its band gap.", "The transition across r²SCAN+U+rVV10's least direct gap is forbidden or nearly so: its Kane energy 2|p|²/m is under 0.01 eV. The first transition at that point whose mean Kane energy is 1 eV or more lies 0.76 eV higher.", "Direct absorption that is under 1 per μm, but can still matter in a thick piece, begins at the least direct gap of 2.75 eV.", "Some polarisation reaches 1 per μm at 3.44 eV, and at 3.71 eV all of them do, a spread of 0.27 eV. By axis, it is first reached at 3.44 eV along a, 3.69 eV along b and 3.71 eV along c.", "Up to 10 eV, the mean ε₂, smoothed by 0.1 eV, has a peak of 7.4 at 6.5 eV.", "The mean index rises by 0.0608 from 656 to 486 nm, for an Abbe number of 18.7, which doesn't count, since the crystal absorbs at or near those wavelengths.", "Sunlight (AM1.5G) offers 3.5 mA/cm² above the band gap of 2.75 eV, of which a film 500 nm thick on a mirror, with no reflection at its front, absorbs 0.5. With only the radiative loss of a perfect absorber with that gap, a film's efficiency would be 1.1%.", "The order of its spins splits polarisations that the given structure makes alike, so the spread of the onsets is unsure, and the birefringence may owe something to that order."]}, "run_times": {"this_property": ["HSE06 single point with band energies, 2 runs (14 atoms, 24 k-points, bands at 3 k-points, spin-polarised): 16 to 21 s each on 16 vCPUs.", "PBEsol+U single point, 2 runs (14 atoms, 12 k-points, spin-polarised): 7 to 12 s each on 4 vCPUs (Intel Xeon).", "PBEsol+U search for the lowest filling of the orbitals (14 atoms, 12 k-points, spin-polarised, light settings): 34 s on 4 vCPUs (Intel Xeon).", "r²SCAN+U+rVV10 single point with independent-particle optics (14 atoms, 135 k-points, 142 bands, k·p interpolation between the k-points, spin-polarised): 74 s on 16 vCPUs (Intel Xeon).", "r²SCAN+U+rVV10 single point with independent-particle optics (14 atoms, 135 k-points, 1 k-point for the optics, 35 empty bands, spin-polarised): 36 s on 16 vCPUs (Intel Xeon).", "Together these used 43 vCPU-minutes."]}}